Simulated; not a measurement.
{"formula": "GeS2", "space_group": "I4_1/acd", "property": "electronic permittivity and Born charges", "method": {"name": "HSE06 perturbation theory, with the ions held, on the structure from r²SCAN+rVV10", "program": "dft", "known_error": "In our tests of HSE06 on 19 crystals without moments, the electronic permittivity was typically 2% from the measured one, and at worst 35% too low."}, "notes": ["The indices and the reflectance, at normal incidence, hold well below the gap and above the vibrations, and the polarisability is by Clausius and Mossotti's relation. A single permittivity is a mean over directions, and the single index and the reflectance follow from the mean electronic permittivity. The principal indices are listed lowest first, and the birefringence is their spread.", "Tensors have x along a and y in the plane of a and b, and a Born tensor is that of the atom at its site's listed position, with a row for each direction of the field. An element's sites are numbered in the structure's order.", "The structure's stability wasn't tested in HSE06.", "The remaining notes are on the crystal's structure and ground state.", "The gap in r²SCAN+rVV10 is typically 20 to 30% too narrow, by our tests."], "values": {"electronic_permittivity": 4.83, "refractive_index": 2.2, "principal_refractive_indices": [2.19, 2.19, 2.215], "birefringence": 0.025, "reflectance_below_the_gap": 0.14, "electronic_polarisability_Å3_per_formula_unit": 9.62, "electronic_permittivity_tensor": [[4.8, 0, 0], [0, 4.8, 0], [0, 0, 4.91]], "born_charges_e": [{"site": "Ge", "mean": 2.62, "tensor": [[2.34, 0.4, 0.02], [-0.79, 2.75, 0.21], [-0.4, 0.34, 2.75]]}, {"site": "S1", "mean": -1.31, "tensor": [[-1.65, 0.84, 0], [0.4, -0.98, 0], [0, 0, -1.31]]}, {"site": "S2", "mean": -1.36, "tensor": [[-0.83, 0, 0], [0, -1.82, -0.98], [0, -1.03, -1.43]]}, {"site": "S3", "mean": -1.28, "tensor": [[-1.31, 0.19, -0.59], [-0.27, -1.14, -0.18], [-0.74, -0.08, -1.38]]}]}, "measured": ["Measured on GeS2 (amorphous): refractive index 2.2 (at 589 nm).", "Measured on GeS2 (amorphous): refractive index 2.1635 (at 532 nm)."], "structure": {"origin_choice": 2, "cell": {"a": 11.046, "c": 18.837}, "sites": [["Ge", "32g", 0.0943, 0.1247, 0.3109], ["S", "16d", 0, 0.25, 0.0137], ["S", "16e", 0.2125, 0, 0.25], ["S", "32g", 0.0307, 0.0136, 0.8759]], "relaxed_in": "r²SCAN+rVV10", "starting_structure": "a calculated one from the Materials Project"}, "ground_state": {"method": "r²SCAN+rVV10", "program": "dft", "energy_above_hull_meV_per_atom": 0, "magnetic_order": "none"}, "run_times": {"this_property": ["HSE06 single point (48 atoms, 9 k-points): 62 s on 16 vCPUs (AMD EPYC).", "HSE06 DFPT permittivity and Born charges with their ground state (48 atoms, 9 k-points, further k-points of its own for the field's response): 3.3 min on 32 vCPUs (AMD EPYC).", "Together these used 2.0 vCPU-hours."]}}